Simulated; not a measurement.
{"formula": "SrLaAuTe3", "space_group": "Pnma", "property": "spin–orbit splittings at the band edges", "method": {"name": "r²SCAN with spin–orbit coupling", "program": "dft", "known_error": "In our tests on 11 semiconductors with no atom heavier than tellurium, r²SCAN's split-off energies were typically 5% under the measured ones (in Carrier and Wei, arXiv:cond-mat/0403409), while its gaps are usually too narrow, and its spin splittings have had only one test against measurement (Sakano et al., arXiv:1205.3005)."}, "notes": ["The bands, and so the gap, were made self-consistent with spin–orbit coupling, with no atom moved.", "The crystal has an inversion, which with time reversal keeps every level twofold, so no band's spins are split.", "Coordinates of k are in the reciprocal axes of the conventional cell.", "The remaining notes are on the crystal's structure and ground state.", "Without spin–orbit coupling, a narrow gap in r²SCAN+rVV10 of a compound of Sb, Te, Hg or Tl can be too wide as well as too narrow.", "With spin–orbit coupling a gap in r²SCAN+rVV10 is usually too narrow, so it needn't be nearer the real one than the gap without."], "caution": "Some of these results are doubtful; see the notes after them.", "structure": {"cell": {"a": 11.733, "b": 4.452, "c": 14.773}, "sites": [["Sr", "4c", 0.2255, 0.25, 0.0085], ["La", "4c", 0.4796, 0.25, 0.245], ["Au", "4c", 0.2572, 0.25, 0.7206], ["Te", "4c", 0.084, 0.25, 0.5965], ["Te", "4c", 0.2326, 0.25, 0.339], ["Te", "4c", 0.4504, 0.25, 0.6071]], "relaxed_in": "r²SCAN+rVV10", "starting_structure": "a calculated one from the Open Quantum Materials Database"}, "values": {"r²SCAN_gap_without_the_coupling_eV": 1.17, "r²SCAN_gap_with_the_coupling_eV": 1.01, "valence_top_at": "Γ", "conduction_bottom_at": "near k = (0, 0, 0.25)", "valence_spin_splitting_meV": 0, "valence_spin_splitting_coefficient_α_eV_Å": 0, "conduction_spin_splitting_meV": 0, "conduction_spin_splitting_coefficient_α_eV_Å": 0}, "ground_state": {"method": "r²SCAN+rVV10", "program": "dft", "energy_above_hull_meV_per_atom": 44, "magnetic_order": "none"}, "notes_on_the_results": {"notes": ["Without the coupling, the valence edge at Γ has three levels within 167 meV. With it, the second pair of levels there lies 94 meV lower than the first, and the third 243 meV lower. The closest fit to one threefold level has a split-off energy of 157 meV. That doesn't count as a value, since without the coupling another level lies only 24 meV beyond them, and may be among those pairs.", "Without the coupling, the conduction edge isn't a threefold level that lies clear of the other bands, so it gets no split-off energy.", "The remaining notes are on the crystal's structure and ground state.", "The ground state's band edges weren't searched for again with spin–orbit coupling, so its gap with that may be too wide."]}, "run_times": {"this_property": ["r²SCAN single point (24 atoms, 12 k-points): 28 s on 4 vCPUs (AMD EPYC).", "r²SCAN single point (24 atoms, 60 k-points): 19 s on 16 vCPUs (AMD EPYC).", "r²SCAN single point with band energies (24 atoms, 12 k-points, bands at 45 k-points): 19 s on 16 vCPUs (AMD EPYC).", "r²SCAN single point with band energies, 2 runs (24 atoms, 12 k-points): 30 s (bands at 4 k-points) and 36 s (bands at 7 k-points) on 4 vCPUs (AMD EPYC).", "r²SCAN+SOC single point with band energies (24 atoms, 12 k-points, with a search for the band edges over many further k-points): 60 s on 16 vCPUs (AMD EPYC).", "Together these used 32 vCPU-minutes."]}}